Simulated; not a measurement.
{"formula": "Ti3MoC4", "space_group": "R-3m", "property": "orbital make-up of the electronic states", "method": {"name": "r²SCAN, with Löwdin's projections of the states", "program": "our DFT code", "known_error": "In our tests on 61 crystals, our DFT code and VASP agreed within 0.05 eV on a centre and 1 point on a share nine times in ten, but another choice of orbitals often changes a share by 10 to 60% of itself, and typically moves a centre by 0.1 eV, or by 0.3 for an early metal's d and 0.7 for a metal's p."}, "notes": ["Our DFT code projects the states on free atoms' orbitals, made orthogonal by Löwdin's method, and our own script averages over energy, so counts and shares are approximate.", "A shell's centre is the mean energy of the middle 80% of its filled states, over all its element's atoms, and its marks are the means around their 10% and 90% points. Its count includes its share of the bonds, so a formally empty shell has one too.", "Energies are from the Fermi level, and states are counted down to −17 eV. A shell may have gaps between its marks, so its centre is a mean and needn't be a level. Weight in a distant band can pull a mark far out, and the centre too.", "Densities of states are of both spins, and are converged to about 5%, except beside narrow peaks and in dips. Those at the Fermi level are averaged over about 0.1 eV, so beside a steep edge they take in its tail.", "The rest of the states lies in shells that aren't named, such as most elements' outer s, or in no orbital, as between the atoms. Most metals' empty p shells aren't projected on, so their neighbours' counts and shares take in part of that weight."], "caution": "The crystal's structure or ground state is in some doubt; see the notes after the results.", "values": {"filled_shells": {"Ti 3d": {"electrons_per_atom": 2.7, "centre_eV": -3.69, "lower_mark_eV": null, "upper_mark_eV": -1.6}, "Mo 4d": {"electrons_per_atom": 4.9, "centre_eV": null, "lower_mark_eV": null, "upper_mark_eV": -0.9}, "C 2p": {"electrons_per_atom": 3.3, "centre_eV": -3.89, "lower_mark_eV": -6.0, "upper_mark_eV": -1.7}}, "states_at_the_fermi_level_per_eV_per_atom": 0.24, "mean_states_per_eV_per_atom_in_ranges_from_the_fermi_level": {"−1.5 to 0 eV": 0.22, "−0.3 to 0 eV": 0.2, "0 to 0.3 eV": 0.36, "0 to 1.5 eV": 0.48}, "shares_at_the_fermi_level_percent": {"Ti 3d": 41, "C 2p": 29, "Mo 4d": 27, "the rest": 3}, "states_at_the_fermi_level_per_eV_per_atom_of_its_element": {"Ti 3d": 0.27, "Mo 4d": 0.52, "C 2p": 0.14}}, "structure": {"cell": {"a": 3.056, "c": 30.126}, "sites": [["Ti", "3a", 0, 0, 0], ["Ti", "6c", 0, 0, 0.2504], ["Mo", "3b", 0, 0, 0.5], ["C", "6c", 0, 0, 0.1247], ["C", "6c", 0, 0, 0.375]], "relaxed_in": "r²SCAN", "starting_structure": "a calculated one, made by putting other elements into a structure from the Materials Project or the Crystallography Open Database and relaxing it with the learned potential PET-OMat"}, "ground_state": {"method": "r²SCAN", "program": "our DFT code", "energy_above_hull_meV_per_atom": 62, "magnetic_order": "none"}, "notes_on_the_results": {"notes": ["Part of Mo 4d lies far down, among the s bands, which pull its lower mark down to −10.0 eV, and can pull its centre too, which comes out at −4.65 eV, so neither is given as a value.", "Part of Ti 3d lies far down, among the s bands, which pull its lower mark down to −8.8 eV, so that isn't given as a value.", "Within 1.5 eV of the Fermi level the density of states, per eV and atom and averaged over about 0.1 eV, is highest (0.77) at +1.35 eV. Within 1.5 eV of the Fermi level it is lowest (0.17) at −1.15 eV.", "The remaining notes are on the crystal's structure and ground state.", "Another structure of this formula, one from Alexandria in space group I4/mmm, lies 20 meV per atom below the crystal."]}, "run_times": {"this_property": ["Our DFT code, r²SCAN single point with density of states (8 atoms, 13×13×13 k-mesh, 25×25×25 k-mesh for the density of states): 25 s on 16 vCPUs (AMD EPYC)."]}}